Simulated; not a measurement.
{"material": "amorphous Ge₂₁Te₅₂Se₂₇", "family": "selector and phase-change alloys", "design": {"base": "Te", "second": "Se", "second_percent": 27, "third": "Ge", "third_percent": 21, "fourth": null, "fourth_percent": 0}, "nominal_atomic_percent": {"Ge": 21.0, "Se": 27.0, "Te": 52.0}, "method": "One cell of this glass, which learned potentials quenched from the melt and DFT then relaxed. One cell's values scatter about the glass's. The melts were cooled under a load, which was chosen to bring six trial glasses near their measured densities. So fast a quench leaves more disorder than a real glass has, and the composition may really crystallise or unmix. VASP then calculated the cells in r²SCAN+rVV10 at one k-point, without spin. A cell counts as relaxed if no force is over 0.15 eV/Å. A learned potential proposes how the ions follow a strain or a field, and directions in which it slides are pinned. That can leave one cell's modulus a fifth too high. The moduli are Voigt's averages, an upper bound. Neighbours are counted within 0.4 Å of the sum of their covalent radii but not across four-membered rings, and their means are over the atoms. The mean bond length averages each kind of bond's median. The formation energy is from the elements' crystals and molecules, whose runs had their own cutoff and k-meshes, with no correction. The electrons' responses are plain r²SCAN's. The spectrum is of independent electrons on a finer mesh, with the empty bands raised by HSE06's shift. Tauc's line is fitted where α is 100,000 to 400,000 per cm. The index is at 1550 nm, from that spectrum alone. The index leaves out the defects' absorption, below the Tauc gap or under 0.25 eV in r²SCAN. A nearly gapless cell's index can be a fifth from the others'.", "check_against_measurements": {"summary": "Against measurements on chalcogenide films and glasses, this method's mean error, and its root-mean-square error in a change, were: density 3% low and 4% (32 cases, and 1 with no value); Young's modulus 14% low and 20% (32 cases); index 7% high and 11% (18 cases); dielectric constant κ 4% high and 24% (8 cases, and 2 with no value); Tauc gap 22% low and 29% (27 cases). Over amorphous materials of all sorts, they were 1% high and 2% for 50 bond lengths, and 1% high and 13% for 53 coordination numbers. Between like materials the Tauc gap did no better than predicting no change. There were too few cases to judge dielectric constant κ. No formation energy or thermal conductivity was compared.", "properties": {"density": {"bar": "met", "least_change_taken_as_resolved": "10%"}, "Young's modulus": {"bar": "missed, with an error in a change of 20%, against a bar of 13% and 44% for predicting no change", "least_change_taken_as_resolved": "22%"}, "refractive index": {"bar": "missed, with an error in a change of 11%, against a bar of 3.5% and 22% for predicting no change", "least_change_taken_as_resolved": "13%"}, "mean bond length": {"bar": "missed, with an error in a change of 2.7% among films, against a bar of 2% and 22% for predicting no change", "least_change_taken_as_resolved": "4%"}, "mean coordination number": {"bar": "missed, with an error in a change of 13% (15% among films), against a bar of 10% and 69% for predicting no change", "least_change_taken_as_resolved": "17%"}}, "failed": {"Tauc gap, between like materials": "an error in a change of 29%, against a bar of 9% and 24% for predicting no change"}}, "atoms_in_the_cell": {"Ge": 21, "Se": 27, "Te": 52}, "density_g_per_cm3": 5.028, "youngs_modulus_gpa": 19.353, "mean_coordination": 2.48, "mean_bond_length_angstrom": 2.579, "formation_energy_ev_per_atom": -0.034, "static_dielectric_constant": 19.694, "refractive_index": 3.803, "tauc_gap_ev": 0.906, "bulk_modulus_gpa": 14.835, "shear_modulus_gpa": 7.545, "electronic_dielectric_constant": 12.773, "hse06_gap_between_levels_at_gamma_ev": 0.618, "failures": [], "structure_from_the_learned_potential": {"cubic_cell_side_angstrom": 14.979, "positions_angstrom": {"Ge": [[14.232, 2.493, 4.204], [3.597, 9.035, 5.294], [6.988, 13.457, 12.538], [9.268, 9.292, 1.195], [11.042, 6.612, 14.412], [1.548, 9.636, 2.297], [4.186, 12.403, 10.425], [10.985, 6.755, 3.127], [9.57, 13.817, 5.73], [1.63, 2.31, 1.626], [7.888, 10.827, 10.227], [8.607, 7.983, 8.177], [0.544, 12.249, 11.172], [2.835, 11.4, 4.983], [3.784, 0.71, 8.269], [14.117, 14.544, 1.464], [10.523, 10.007, 12.887], [5.123, 3.379, 1.372], [14.359, 9.647, 5.28], [11.826, 7.707, 6.811], [11.263, 0.398, 3.627]], "Se": [[8.841, 12.829, 11.154], [2.292, 11.018, 10.095], [2.195, 14.573, 7.007], [12.19, 10.059, 6.0], [14.238, 9.602, 2.895], [12.262, 5.891, 1.329], [14.064, 10.398, 11.468], [9.411, 7.661, 6.025], [12.239, 8.418, 13.429], [5.137, 11.962, 12.57], [14.912, 1.408, 0.183], [11.746, 14.384, 1.521], [12.511, 6.273, 4.861], [0.571, 4.018, 2.911], [2.553, 11.746, 2.664], [6.382, 12.538, 3.994], [3.121, 3.236, 0.032], [8.837, 7.328, 14.919], [11.954, 13.77, 5.248], [7.191, 9.63, 2.304], [8.943, 0.403, 4.005], [10.055, 11.168, 14.935], [9.441, 10.199, 8.537], [10.749, 9.13, 3.005], [2.911, 7.932, 3.273], [9.743, 6.491, 9.742], [11.923, 2.671, 3.684]], "Te": [[7.033, 3.959, 14.701], [3.373, 3.301, 8.509], [4.664, 4.383, 11.865], [5.624, 2.871, 5.24], [8.621, 5.582, 3.486], [2.483, 8.117, 7.45], [6.267, 0.485, 7.419], [13.54, 0.698, 11.502], [8.147, 11.607, 5.531], [5.895, 11.58, 8.676], [14.07, 6.314, 11.393], [2.288, 3.641, 6.044], [9.585, 14.717, 8.17], [6.37, 0.905, 11.774], [10.333, 4.666, 12.8], [9.094, 1.507, 11.566], [14.364, 13.93, 9.521], [2.027, 6.625, 14.839], [7.496, 13.337, 0.109], [14.532, 3.27, 6.645], [0.632, 4.353, 9.962], [1.445, 9.294, 14.691], [7.104, 5.371, 10.735], [4.719, 8.483, 12.006], [12.065, 2.832, 13.939], [14.971, 14.901, 3.976], [3.397, 14.869, 10.765], [5.139, 7.467, 14.557], [4.398, 13.392, 5.606], [11.883, 2.917, 9.695], [0.806, 2.359, 11.795], [0.222, 7.283, 6.146], [5.62, 1.008, 2.489], [6.108, 8.476, 5.543], [2.785, 0.57, 3.197], [8.869, 3.479, 1.72], [10.093, 0.795, 14.065], [5.561, 10.067, 0.448], [8.052, 3.935, 6.578], [10.64, 4.837, 7.956], [0.642, 11.674, 6.31], [14.536, 12.322, 0.132], [6.069, 7.379, 8.195], [11.82, 11.731, 11.415], [1.469, 13.314, 13.403], [11.979, 1.102, 7.622], [4.922, 14.346, 0.342], [4.935, 4.967, 3.394], [14.511, 5.433, 13.895], [3.059, 6.484, 11.056], [8.188, 8.986, 12.08], [7.119, 2.92, 8.993]]}}, "structure_relaxed_by_dft": {"cubic_cell_side_angstrom": 15.036, "positions_angstrom": {"Ge": [[14.298, 2.494, 4.2], [3.703, 9.126, 5.355], [7.075, 13.458, 12.508], [9.324, 9.403, 1.235], [11.059, 6.663, 14.516], [1.557, 9.695, 2.383], [4.17, 12.405, 10.553], [11.001, 6.809, 3.179], [9.536, 13.984, 5.761], [1.611, 2.313, 1.56], [7.858, 10.799, 10.273], [8.572, 7.99, 8.223], [0.504, 12.352, 11.293], [2.876, 11.46, 5.097], [3.704, 0.748, 8.352], [14.137, 14.604, 1.431], [10.575, 10.006, 12.927], [5.124, 3.377, 1.185], [14.474, 9.613, 5.381], [11.932, 7.724, 6.92], [11.278, 0.47, 3.672]], "Se": [[8.896, 12.788, 11.098], [2.238, 11.088, 10.226], [2.148, 14.634, 7.092], [12.281, 10.056, 6.085], [14.311, 9.565, 2.995], [12.287, 5.964, 1.383], [14.091, 10.504, 11.582], [9.528, 7.534, 6.149], [12.29, 8.418, 13.465], [5.226, 11.963, 12.649], [14.939, 1.393, 0.129], [11.757, 14.441, 1.607], [12.505, 6.271, 4.936], [0.545, 4.019, 2.86], [2.451, 11.858, 2.794], [6.383, 12.745, 3.984], [3.084, 3.22, 14.948], [8.873, 7.422, 15.034], [11.947, 13.963, 5.348], [7.273, 9.824, 2.362], [8.932, 0.418, 3.948], [10.19, 11.206, 14.974], [9.356, 10.222, 8.514], [10.762, 9.188, 3.098], [2.981, 8.039, 3.36], [9.695, 6.604, 9.868], [11.983, 2.727, 3.687]], "Te": [[7.097, 3.912, 14.595], [3.394, 3.337, 8.484], [4.721, 3.942, 11.729], [5.539, 3.123, 5.065], [8.572, 5.69, 3.378], [2.563, 8.105, 7.473], [6.124, 0.528, 7.247], [13.575, 0.815, 11.613], [8.092, 11.794, 5.592], [5.82, 11.548, 8.776], [14.127, 6.356, 11.441], [2.4, 3.612, 5.962], [9.524, 15.012, 8.187], [6.531, 0.83, 11.637], [10.394, 4.695, 12.907], [9.29, 1.31, 11.657], [14.419, 14.066, 9.663], [1.976, 6.648, 14.941], [7.625, 13.39, 0.011], [14.681, 3.194, 6.654], [0.623, 4.43, 10.016], [1.599, 9.365, 14.834], [7.014, 5.05, 10.576], [4.953, 8.023, 12.199], [12.117, 2.873, 14.065], [15.035, 14.961, 3.928], [3.506, 14.921, 10.866], [5.179, 7.446, 14.934], [4.35, 13.624, 5.533], [11.908, 3.149, 9.726], [0.807, 2.421, 11.848], [0.352, 7.223, 6.082], [5.626, 1.057, 2.405], [6.228, 8.573, 5.529], [2.801, 0.563, 3.13], [8.84, 3.521, 1.676], [10.13, 0.822, 14.269], [5.444, 10.091, 0.641], [8.071, 4.031, 6.241], [10.58, 4.981, 8.017], [0.675, 11.625, 6.472], [14.573, 12.358, 0.183], [6.049, 7.342, 8.083], [11.804, 11.779, 11.46], [1.532, 13.245, 13.555], [11.987, 1.305, 7.696], [5.04, 14.39, 0.274], [4.82, 5.056, 3.143], [14.556, 5.52, 13.984], [3.067, 6.17, 11.301], [8.223, 8.952, 12.16], [7.566, 2.796, 8.719]]}}, "run_times": ["melt and quench on a learned NEP in LAMMPS, and an anneal on PET-MAD-S 1.6, 6 runs (100 atoms): 1,577 to 1,668 s each on 4 vCPUs (AMD EPYC).", "r²SCAN+rVV10 relaxation in VASP, 6 runs (100 atoms): 737 to 2,432 s each on 16 vCPUs (AMD EPYC, Intel Xeon).", "r²SCAN response to a field in VASP, 3 runs (100 atoms): 1,748 to 6,443 s each on 16 vCPUs (AMD EPYC, Intel Xeon).", "r²SCAN+rVV10 force constants in VASP, 3 runs (100 atoms): 665 to 1,038 s each on 16 vCPUs (AMD EPYC).", "r²SCAN+rVV10 elastic constants in VASP, 6 runs (100 atoms): 879 to 2,430 s each on 16 vCPUs (AMD EPYC, Intel Xeon).", "HSE06 levels in VASP, 4 runs (100 atoms): 257 to 323 s each on 16 vCPUs (AMD EPYC).", "r²SCAN optical spectrum in VASP, 4 runs (100 atoms): 539 to 3,117 s each on 16 vCPUs (AMD EPYC, Intel Xeon).", "r²SCAN response to a field in VASP, with no result: 185 s on 16 vCPUs (AMD EPYC)."]}